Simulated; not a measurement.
{"formula": "HgVO3", "space_group": "P-1", "property": "phonon spectrum", "method": {"name": "harmonic phonons by finite displacements in r²SCAN+rVV10", "program": "The DFT code for the forces and phonopy 4.13 for the interpolation, with our own scripts for the force constants and sums", "known_error": "In our tests of r²SCAN on insulators without moments, the highest optical frequency at Γ, without any longitudinal shift, was typically 1.3% from the measured one (91 crystals) and the entropy at 298 K 1.2% (62), with nine in ten within about 6 and 4%, but one soft polar mode was 30% too low."}, "notes": ["The force constants are from frozen waves at 8 distinct wavevectors, on a superlattice that is at least 7 Å across.", "The LO–TO splitting is from Born charges and ε∞ found by perturbation theory with r²SCAN.", "The optical frequencies at Γ are without the shift of the longitudinal modes.", "The sums over the modes are given whether or not the crystal survives to each temperature, and leave out anharmonicity and thermal expansion.", "An instability between the calculated wavevectors could be missed, as could a weak one to a uniform strain.", "The Debye temperature is that of a Debye spectrum with the same mean frequency, and can lie far from the usual one, which rests on the sound waves.", "The dispersion's lines are in the reciprocal axes of the conventional cell, and run from Γ up to the wave that doubles the primitive cell. A point with * is interpolated, which is least sure for the lowest branches, and can make a real mode imaginary. At ζ = 0 the longitudinal modes have their shift for that direction. On a superlattice under 10 Å across, a low mode with * can be off by half or more, as one was in our test of HfVGe. Here the interpolation may well make the lowest modes too soft.", "Wavevectors q are in the reciprocal axes of the conventional cell.", "The values leave out spin–orbit coupling.", "The remaining notes are on the crystal's structure and ground state.", "In our tests on thirteen oxides of pentavalent V, the gap in r²SCAN was from 13% narrower than the measured one to 30% wider, and more often wider."], "caution": "Some of these results are doubtful; see the notes after them.", "values": {"has_imaginary_modes": false, "highest_frequency_cm-1": 1032, "optical_frequencies_at_gamma_cm-1": [46, 58, 64, 70, 126, 126, 158, 179, 184, 186, 241, 241, 277, 286, 302, 314, 388, 402, 465, 530, 544, 564, 732, 736, 843, 967, 995], "highest_longitudinal_frequency_at_gamma_cm-1": 1017, "frequencies_at_zone_boundary_cm-1": {"q = (0, 1/2, 1/2)": [26, 38, 47, 55, 63, 64, 95, 111, 140, 147, 160, 164, 186, 245, 252, 270, 275, 280, 320, 364, 416, 472, 530, 544, 567, 731, 771, 797, 1012, 1032], "q = (0, 0, 1/2)": [26, 28, 36, 52, 58, 64, 70, 115, 141, 167, 176, 186, 187, 234, 247, 276, 287, 295, 312, 391, 406, 465, 531, 544, 629, 732, 832, 850, 975, 994], "q = (0, 1/2, 0)": [28, 41, 42, 53, 67, 71, 85, 115, 132, 150, 152, 164, 191, 243, 254, 270, 278, 286, 312, 362, 439, 461, 530, 543, 564, 731, 773, 791, 1018, 1030], "q = (1/2, 0, 1/2)": [36, 48, 58, 59, 70, 114, 124, 139, 154, 175, 210, 219, 238, 253, 280, 287, 323, 332, 410, 421, 435, 455, 477, 516, 688, 695, 814, 825, 971, 971], "q = (1/2, 0, 0)": [36, 49, 59, 60, 73, 115, 121, 140, 149, 174, 210, 221, 243, 256, 268, 295, 324, 336, 412, 420, 435, 445, 478, 524, 679, 700, 820, 821, 971, 971], "q = (1/2, 1/2, 0)": [38, 44, 49, 54, 68, 98, 100, 121, 135, 175, 199, 216, 220, 246, 257, 262, 339, 346, 413, 418, 435, 447, 470, 510, 668, 713, 813, 824, 997, 998], "q = (1/2, 1/2, 1/2)": [39, 49, 49, 56, 68, 92, 102, 127, 131, 168, 202, 211, 232, 236, 244, 275, 343, 344, 414, 421, 434, 445, 466, 510, 676, 711, 807, 827, 997, 998]}, "dispersion_cm-1": {"(ζ, 0, 0)": {"ζ = 0": [0, 0, 0, 51, 58, 64, 70, 125, 127, 158, 184, 186, 188, 241, 241, 277, 302, 314, 317, 388, 418, 465, 544, 562, 708, 732, 736, 843, 967, 995], "ζ = 1/4*": [35, 40, 50, 56, 66, 85, 125, 133, 139, 174, 186, 204, 221, 246, 267, 297, 303, 345, 359, 389, 417, 457, 497, 534, 687, 714, 799, 836, 967, 985], "ζ = 1/2": [36, 49, 59, 60, 73, 115, 121, 140, 149, 174, 210, 221, 243, 256, 268, 295, 324, 336, 412, 420, 435, 445, 478, 524, 679, 700, 820, 821, 971, 971]}, "(0, ζ, 0)": {"ζ = 0": [0, 0, 0, 49, 58, 64, 84, 125, 126, 158, 182, 184, 186, 241, 244, 277, 286, 302, 314, 388, 417, 465, 530, 544, 564, 732, 771, 843, 995, 1016], "ζ = 1/4*": [22, 35, 44, 49, 57, 67, 87, 98, 131, 157, 171, 180, 186, 243, 248, 274, 284, 289, 311, 378, 426, 464, 530, 543, 563, 731, 769, 819, 1006, 1025], "ζ = 1/2": [28, 41, 42, 53, 67, 71, 85, 115, 132, 150, 152, 164, 191, 243, 254, 270, 278, 286, 312, 362, 439, 461, 530, 543, 564, 731, 773, 791, 1018, 1030]}, "(0, 0, ζ)": {"ζ = 0": [0, 0, 0, 48, 58, 64, 78, 125, 137, 158, 181, 184, 186, 241, 242, 277, 287, 302, 314, 388, 406, 465, 531, 544, 628, 732, 840, 843, 974, 995], "ζ = 1/4*": [13, 23, 35, 41, 58, 66, 73, 120, 140, 161, 178, 186, 186, 237, 244, 276, 287, 299, 313, 389, 406, 465, 531, 544, 629, 732, 835, 848, 975, 995], "ζ = 1/2": [26, 28, 36, 52, 58, 64, 70, 115, 141, 167, 176, 186, 187, 234, 247, 276, 287, 295, 312, 391, 406, 465, 531, 544, 629, 732, 832, 850, 975, 994]}}, "density_of_states": {"bin_width_cm-1": 100, "percent_of_modes": [21, 17, 17, 9, 11, 5, 3, 5, 5, 4, 2]}, "mean_frequency_cm-1": 350, "mean_frequency_by_element_cm-1": {"Hg": 81, "V": 379, "O": 430}, "debye_temperature_of_the_mean_frequency_K": 672, "widest_gap_cm-1": 99, "branch_groups": [{"branches": 21, "range_cm-1": [0, 439], "kinetic_energy_percent": {"O": 52, "Hg": 28, "V": 20}}, {"branches": 7, "range_cm-1": [445, 867], "kinetic_energy_percent": {"O": 80, "V": 19}}, {"branches": 2, "range_cm-1": [966, 1032], "kinetic_energy_percent": {"O": 75, "V": 25}}], "zero_point_energy_meV_per_atom": 65.1, "vibrational_free_energy_meV_per_atom": {"50 K": 64, "100 K": 61, "200 K": 46, "298 K": 23, "600 K": -82, "1000 K": -276}, "vibrational_entropy_J_per_K_mol_atoms": {"50 K": 4.2, "100 K": 9.5, "200 K": 18.5, "298 K": 25.5, "600 K": 40.4, "1000 K": 52.4}, "isochoric_heat_capacity_J_per_K_mol_atoms": {"50 K": 5.6, "100 K": 10.2, "200 K": 15.9, "298 K": 19.1, "600 K": 22.9, "1000 K": 24.1}, "isochoric_specific_heat_at_298_K_J_per_g_K": 0.318, "mean_on_site_force_constant_N_per_m": {"Hg": 137, "V": 644, "O": 246}, "rms_displacement_along_one_axis_at_298_K_Å": null, "rms_displacement_along_one_axis_at_0_K_Å": null, "rms_displacement_by_axis_at_298_K_Å": null}, "structure": {"cell": {"a": 3.565, "b": 4.663, "c": 8.658, "alpha": 92.25, "beta": 102.72, "gamma": 89.64}, "sites": [["Hg", "2i", 0.1402, 0.1843, 0.423], ["V", "2i", 0.327, 0.6233, 0.1355], ["O", "2i", 0.2003, 0.4814, 0.909], ["O", "2i", 0.3351, 0.9671, 0.1506], ["O", "2i", 0.4146, 0.5169, 0.3284]], "relaxed_in": "r²SCAN+rVV10", "starting_structure": "a calculated one from the Materials Project"}, "ground_state": {"method": "r²SCAN+rVV10", "program": "dft", "energy_above_hull_meV_per_atom": 0, "magnetic_order": "none"}, "notes_on_the_results": {"notes": ["No mode is imaginary at the wavevectors that were calculated. Between them the interpolation dips to 40i cm⁻¹ in a few modes, which is probably its own error. Calculated directly at q = (−1/5, 1/5, 1/5), where it gave 35i, the lowest mode is 32 cm⁻¹.", "The zone's boundary is listed only where a wave doubles the cell. The softest mode there has 92% of its kinetic energy on Hg. Hg moves furthest.", "The displacements are unsettled and may be far off, and the sums at 50 to 200 K are less sure than the rest, since they rest on the longest waves, which the interpolation makes too soft.", "The remaining notes are on the crystal's structure and ground state.", "Learned potentials relaxed some other structures of this formula and put them higher, and DFT didn't calculate them, so one may still be lower."]}, "run_times": {"this_property": ["r²SCAN+rVV10 single point, 161 runs: from 9 s (10 atoms, 192 k-points) to 85 s (50 atoms, 40 k-points) on 16 vCPUs, summing to 63 min.", "r²SCAN DFPT permittivity and Born charges with their ground state (10 atoms, 120 k-points, further k-points of its own for the field's response): 16 s on 16 vCPUs (AMD EPYC).", "phonopy, phonon spectrum and thermal properties from given force constants (10 atoms): 5 s on 4 vCPUs (Intel Xeon).", "phonopy, phonon density of states from given force constants (10 atoms): 3 s on 4 vCPUs (Intel Xeon).", "phonopy, phonon dispersion from given force constants (10 atoms): 2 s on 4 vCPUs (Intel Xeon).", "Together these used 17 vCPU-hours."]}}